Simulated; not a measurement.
{"formula": "SrRh2Ge2", "space_group": "I4/mmm", "property": "surface energy and work function", "of": {"face": "(1 0 3)", "termination": "Rh, with Ge at 0.41 Å beneath it as cut"}, "method": {"name": "r²SCAN on a slab", "program": "dft", "known_error": "In our r²SCAN tests, work functions were 0.2 eV too low on average and up to 0.7 (37 faces of 16 crystals), and five elements' mean surface energies within 21% of measurement; compounds' are untested."}, "notes": ["The surface stress is rough: in our test on one face of a metal, it went from 0.8 to 1.9 N/m with the mesh and the thickness.", "The cut breaks 17.2 Sr–Rh (3.43 Å), 11.5 Sr–Ge (3.30 Å), 5.7 Rh–Ge (2.45 Å) and 5.7 Rh–Rh (2.96 Å) bonds per nm², for the two new faces together.", "The slab is bare and stoichiometric. A learned potential (PET-OMat) chose its cut and starting positions, from which r²SCAN relaxed it. A reconstruction may have been missed, and no other thickness was tried."], "values": {"surface_energy_J_per_m2": 1.12, "work_function_eV": 3.77, "tensile_surface_stress_averaged_over_directions_N_per_m": -0.3, "outer_atoms_move_out_from_slab_middle_A": {"Rh": -0.34}}, "structure": {"cell": {"a": 4.19, "c": 10.864}, "sites": [["Sr", "2a", 0, 0, 0], ["Rh", "4d", 0, 0.5, 0.25], ["Ge", "4e", 0, 0, 0.3664]], "relaxed_in": "r²SCAN", "starting_structure": "a calculated one from the Materials Project", "slab": {"atoms": 30, "thickness_A": 16.4, "surface_cell": {"a": 4.19, "b": 8.57, "gamma": 104.2}}}, "ground_state": {"method": "r²SCAN", "program": "dft", "energy_above_hull_meV_per_atom": 0, "magnetic_order": "none"}, "run_times": {"this_property": ["The learned potential PET-OMat, first guess at the structure, which DFT may not use (5 atoms): 10 s on 4 vCPUs (AMD EPYC).", "The learned potential PET-OMat, screening and relaxations of candidate slabs, 3 runs (at most 112 atoms): from 32 s (1 face) to 1.8 min (12 faces) on 16 vCPUs (AMD EPYC), summing to 3.0 min.", "r²SCAN relaxation in a fixed cell, 4 runs (cell with vacuum): from 28 s (20 atoms, 81 k-points, 6 steps) to 73 s (30 atoms, 45 k-points, 5 steps) on 16 vCPUs (AMD EPYC), summing to 3.5 min.", "r²SCAN single point, 6 runs: from 24 s (10 atoms, 1,200 k-points) to 72 s (40 atoms, 63 k-points, cell with vacuum) on 16 vCPUs (AMD EPYC), summing to 4.7 min.", "r²SCAN single point, 2 runs (5 atoms): 48 s (2,873 k-points) and 69 s (2,184 k-points) on 4 vCPUs (AMD EPYC).", "Together these used 3.1 vCPU-hours.", "These runs were for 4 cuts of its faces together."]}}